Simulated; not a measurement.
{"material": "monolayer MoSi₂N₄ on Sc(10-10)", "family": "contacts to monolayer semiconductors", "design": {"channel": "MoSi2N4", "contact": "Sc", "face": "(10-10)"}, "system": "monolayer MoSi₂N₄ on Sc(10-10)", "channel": "MoSi₂N₄", "contact": "Sc", "contact_structure": "hcp", "contact_face": "(10-10)", "method": "One unstrained sheet on a slab of the contact, relaxed in r²SCAN+rVV10 by our DFT code, with 0.1 eV of Gaussian smearing, from a structure that the learned potential PET-MAD had chosen and relaxed. The free sheet's HSE06 band edges, with spin–orbit shifts from r²SCAN in VASP, are placed by the electrostatic potential at the sheet's innermost atoms. The values are the cells' weighted mean.", "check_against_measurements": {"summary": "Against published spectra of 18 monolayers on clean conductors (such as those of Bruix et al.), hole barriers were 0.20 eV off (root mean square, and 0.64 at worst), and the change from one channel to another 0.13 eV off, while three monolayer transistors' electron barriers (Xing et al. and Liu et al.) were 0.16 to 0.63 eV under the calculated ones. The change from one contact to another is much less sure: in those spectra it was 0.23 eV off, no better than predicting no change (0.20), and in devices, mostly of thicker flakes that were calculated as one sheet, it was 0.34 eV off against 0.42, a gain that rests on one laboratory's series, with only 5 of 14 large calculated changes measured at half their size or more. One more measured contact gave no result, as its relaxation didn't settle. A later comparison, with one spectrum each of MoSSe, WSSe, PtTe₂, phosphorene, arsenene and PbI₂ (such as that of Sakano et al.), was worse: their hole barriers were 0.38 eV off (0.73 for phosphorene), and a change of channel 0.41 eV, against 0.73 for predicting none. Beyond those, only the dichalcogenides of Mo and W, PtSe₂, InSe and GaSe were compared. The other properties, the metallic compounds and most of the other contacts weren't.", "properties": {"electron barrier": {"bar": "missed, with an error of 0.23 eV in a change of contact in spectra, against 0.20 for predicting no change, though it met the bar in devices and, over all the spectra, for a change of channel", "least_change_taken_as_resolved": "0.45 eV"}, "hole barrier": {"bar": "missed, with an error of 0.23 eV in a change of contact in spectra, against 0.20 for predicting no change, though it met the bar in devices and, over all the spectra, for a change of channel", "least_change_taken_as_resolved": "0.45 eV"}}, "failed": {"a barrier's change between two contacts, against spectra": "an error in a change of 0.23 eV, against a bar of 0.40 and 0.20 for predicting no change, though it beat that against devices"}}, "limits": "This is an ideal, clean and static contact to an undoped sheet, unlike a metal that is evaporated straight onto one. The free sheet's edges are moved rigidly, which leaves out the contact's screening of the gap and the mixing of their states. Barriers read from transistors can be far lower. Only pure Fe, Co and Ni have spin, and no charge density wave is looked for, though a contact's free top layer can relax into one. The sheet can shift one thin slab's work function by up to about 0.3 eV.", "caution": "Some of these results are doubtful; see the notes after them.", "definitions": "The electron barrier is the sheet's conduction edge less the Fermi level, and the hole barrier the Fermi level less its valence edge. The spacing is between the two facing planes of atoms. The work of separation parts the two without letting either relax.", "free_sheet": {"structure": "MoSi₂N₄ type (α₁)", "lattice_A": [2.889, 2.889], "ionisation_energy_eV": 5.873, "electron_affinity_eV": 3.496}, "values": {"electron_barrier_eV": -0.084, "hole_barrier_eV": 2.461, "work_function_of_slab_underside_eV": 3.676, "vacuum_level_change_on_adding_sheet_eV": -0.318, "rigid_work_of_separation_J_per_m2": 0.491, "spacing_between_outer_planes_A": 2.54}, "cells": [{"contact_thickness": "6 planes", "contact_strains": [0.0445, -0.0321], "area_A2": 86.75, "weight": 0.5, "values": {"electron_barrier_eV": -0.082, "hole_barrier_eV": 2.459, "work_function_of_slab_underside_eV": 3.673, "vacuum_level_change_on_adding_sheet_eV": -0.312, "rigid_work_of_separation_J_per_m2": 0.496, "spacing_between_outer_planes_A": 2.52}, "largest_force_eV_per_A": 0.036, "structure_from_learned_potential": {"cell_A": [[0.0, 5.004, 0.0], [-17.336, 0.0, 0.0], [0.0, 0.0, 29.937]], "symbols": ["Mo", "N", "Si", "N", "N", "Si", "N", "Mo", "N", "Si", "N", "N", "Si", "N", "Mo", "N", "Si", "N", "N", "Si", "N", "Mo", "N", "Si", "N", "N", "Si", "N", "Mo", "N", "Si", "N", "N", "Si", "N", "Mo", "N", "Si", "N", "N", "Si", "N", "Mo", "N", "Si", "N", "N", "Si", "N", "Mo", "N", "Si", "N", "N", "Si", "N", "Mo", "N", "Si", "N", "N", "Si", "N", "Mo", "N", "Si", "N", "N", "Si", "N", "Mo", "N", "Si", "N", "N", "Si", "N", "Mo", "N", "Si", "N", "N", "Si", "N", "Sc", "Sc", "Sc", "Sc", "Sc", "Sc", "Sc", "Sc", "Sc", "Sc", "Sc", "Sc", "Sc", "Sc", "Sc", "Sc", "Sc", "Sc", "Sc", "Sc", "Sc", "Sc", "Sc", "Sc", "Sc", "Sc", "Sc", "Sc", "Sc", "Sc"], "positions_A": [[-21.088, 1.82, 19.372], [-21.094, 3.489, 20.637], [-21.093, 3.488, 22.376], [-19.652, 2.657, 22.892], [-21.085, 3.503, 18.11], [-21.078, 3.475, 16.426], [-19.617, 2.668, 15.868], [-22.534, 4.325, 19.378], [-22.535, 5.993, 20.629], [-22.535, 5.991, 22.369], [-21.094, 5.156, 22.878], [-22.534, 5.979, 18.08], [-22.531, 5.996, 16.392], [-21.059, 5.154, 15.796], [-18.199, 1.828, 19.405], [-18.208, 3.496, 20.666], [-18.206, 3.494, 22.404], [-16.763, 2.665, 22.922], [-18.19, 3.509, 18.138], [-18.181, 3.491, 16.455], [-16.73, 2.677, 15.898], [-19.643, 4.328, 19.394], [-19.651, 5.997, 20.646], [-19.65, 5.994, 22.386], [-18.209, 5.163, 22.904], [-19.63, 5.984, 18.104], [-19.609, 6.007, 16.421], [-18.142, 5.166, 15.832], [-15.31, 1.837, 19.44], [-15.315, 3.503, 20.695], [-15.314, 3.5, 22.432], [-13.866, 2.67, 22.937], [-15.305, 3.513, 18.165], [-15.3, 3.509, 16.48], [-13.864, 2.682, 15.909], [-16.753, 4.335, 19.428], [-16.762, 6.005, 20.682], [-16.761, 6.0, 22.419], [-15.316, 5.171, 22.931], [-16.739, 5.998, 18.152], [-16.718, 6.025, 16.476], [-15.278, 5.18, 15.867], [-12.421, 1.837, 19.44], [-12.418, 3.503, 20.695], [-12.419, 3.5, 22.432], [-10.97, 2.665, 22.921], [-12.428, 3.513, 18.165], [-12.428, 3.509, 16.479], [-10.999, 2.678, 15.897], [-13.866, 4.338, 19.445], [-13.867, 6.009, 20.7], [-13.867, 6.004, 22.436], [-12.417, 5.171, 22.931], [-13.866, 6.007, 18.18], [-13.864, 6.035, 16.511], [-12.45, 5.18, 15.866], [-9.533, 1.828, 19.405], [-9.526, 3.496, 20.666], [-9.527, 3.494, 22.403], [-8.081, 2.657, 22.891], [-9.543, 3.509, 18.138], [-9.546, 3.491, 16.454], [-8.11, 2.668, 15.867], [-10.978, 4.335, 19.427], [-10.972, 6.005, 20.681], [-10.973, 6.001, 22.418], [-9.524, 5.163, 22.904], [-10.994, 5.998, 18.151], [-11.009, 6.026, 16.476], [-9.585, 5.166, 15.832], [-6.643, 1.82, 19.372], [-6.64, 3.489, 20.637], [-6.641, 3.488, 22.376], [-5.199, 2.653, 22.877], [-6.648, 3.502, 18.109], [-6.648, 3.475, 16.426], [-5.196, 2.662, 15.844], [-8.088, 4.328, 19.394], [-8.082, 5.997, 20.646], [-8.083, 5.994, 22.385], [-6.639, 5.156, 22.877], [-8.103, 5.984, 18.104], [-8.118, 6.007, 16.42], [-6.668, 5.153, 15.796], [-0.033, -0.011, 13.53], [-3.483, 0.013, 13.465], [-6.915, 0.013, 13.468], [-10.364, -0.012, 13.532], [-13.867, -0.034, 13.599], [-15.617, 2.49, 12.556], [-1.766, 2.506, 12.552], [-5.197, 2.517, 12.563], [-8.628, 2.507, 12.554], [-12.112, 2.49, 12.559], [-15.602, 0.0, 10.788], [-1.734, 0.0, 10.788], [-5.201, 0.0, 10.788], [-8.668, 0.0, 10.788], [-12.135, 0.0, 10.788], [-13.869, 2.502, 9.779], [-17.336, 2.502, 9.779], [-3.467, 2.502, 9.779], [-6.934, 2.502, 9.779], [-10.401, 2.502, 9.779], [-13.869, 0.0, 8.004], [-17.336, 0.0, 8.004], [-3.467, 0.0, 8.004], [-6.934, 0.0, 8.004], [-10.401, 0.0, 8.004], [-12.135, 2.502, 7.0], [-15.602, 2.502, 7.0], [-1.734, 2.502, 7.0], [-5.201, 2.502, 7.0], [-8.668, 2.502, 7.0]]}, "structure_after_dft": {"cell_A": [[0.0, 5.004, 0.0], [-17.336, 0.0, 0.0], [0.0, 0.0, 29.937]], "symbols": ["Mo", "N", "Si", "N", "N", "Si", "N", "Mo", "N", "Si", "N", "N", "Si", "N", "Mo", "N", "Si", "N", "N", "Si", "N", "Mo", "N", "Si", "N", "N", "Si", "N", "Mo", "N", "Si", "N", "N", "Si", "N", "Mo", "N", "Si", "N", "N", "Si", "N", "Mo", "N", "Si", "N", "N", "Si", "N", "Mo", "N", "Si", "N", "N", "Si", "N", "Mo", "N", "Si", "N", "N", "Si", "N", "Mo", "N", "Si", "N", "N", "Si", "N", "Mo", "N", "Si", "N", "N", "Si", "N", "Mo", "N", "Si", "N", "N", "Si", "N", "Sc", "Sc", "Sc", "Sc", "Sc", "Sc", "Sc", "Sc", "Sc", "Sc", "Sc", "Sc", "Sc", "Sc", "Sc", "Sc", "Sc", "Sc", "Sc", "Sc", "Sc", "Sc", "Sc", "Sc", "Sc", "Sc", "Sc", "Sc", "Sc", "Sc"], "positions_A": [[-21.108, 1.776, 19.408], [-21.115, 3.44, 20.661], [-21.112, 3.443, 22.397], [-19.676, 2.611, 22.913], [-21.099, 3.458, 18.179], [-21.094, 3.437, 16.466], [-19.633, 2.619, 15.975], [-22.552, 4.28, 19.415], [-22.553, 5.949, 20.647], [-22.553, 5.946, 22.385], [-21.115, 5.11, 22.891], [-22.552, 5.933, 18.138], [-22.551, 5.954, 16.408], [-21.072, 5.111, 15.874], [-18.218, 1.783, 19.458], [-18.231, 3.448, 20.705], [-18.228, 3.45, 22.439], [-16.786, 2.622, 22.957], [-18.202, 3.461, 18.222], [-18.195, 3.44, 16.509], [-16.744, 2.614, 16.024], [-19.662, 4.281, 19.443], [-19.675, 5.952, 20.674], [-19.671, 5.95, 22.411], [-18.233, 5.119, 22.931], [-19.643, 5.936, 18.178], [-19.625, 5.955, 16.461], [-18.154, 5.112, 15.924], [-15.33, 1.789, 19.506], [-15.336, 3.455, 20.746], [-15.334, 3.457, 22.479], [-13.884, 2.627, 22.978], [-15.322, 3.462, 18.266], [-15.318, 3.446, 16.555], [-13.886, 2.613, 16.049], [-16.774, 4.286, 19.493], [-16.786, 5.958, 20.726], [-16.782, 5.957, 22.46], [-15.336, 5.128, 22.97], [-16.756, 5.944, 18.244], [-16.738, 5.962, 16.541], [-15.299, 5.114, 15.983], [-12.44, 1.788, 19.504], [-12.433, 3.454, 20.745], [-12.435, 3.457, 22.478], [-10.983, 2.621, 22.955], [-12.448, 3.462, 18.265], [-12.452, 3.446, 16.553], [-11.026, 2.614, 16.022], [-13.885, 4.288, 19.517], [-13.884, 5.961, 20.75], [-13.884, 5.961, 22.482], [-12.432, 5.128, 22.968], [-13.885, 5.949, 18.276], [-13.886, 5.966, 16.577], [-12.474, 5.114, 15.981], [-9.551, 1.782, 19.455], [-9.538, 3.447, 20.702], [-9.542, 3.45, 22.436], [-8.094, 2.61, 22.911], [-9.567, 3.461, 18.219], [-9.574, 3.44, 16.506], [-8.136, 2.619, 15.973], [-10.996, 4.286, 19.491], [-10.983, 5.958, 20.723], [-10.987, 5.957, 22.458], [-9.536, 5.119, 22.929], [-11.014, 5.944, 18.241], [-11.032, 5.962, 16.537], [-9.615, 5.112, 15.92], [-6.661, 1.776, 19.407], [-6.655, 3.44, 20.659], [-6.657, 3.442, 22.395], [-5.217, 2.605, 22.89], [-6.67, 3.458, 18.177], [-6.674, 3.437, 16.464], [-5.216, 2.628, 15.95], [-8.107, 4.281, 19.441], [-8.094, 5.952, 20.672], [-8.098, 5.949, 22.409], [-6.654, 5.11, 22.889], [-8.126, 5.936, 18.174], [-8.143, 5.954, 16.456], [-6.694, 5.111, 15.872], [-0.059, 0.014, 13.45], [-3.511, 0.031, 13.427], [-6.894, 0.031, 13.426], [-10.341, 0.016, 13.448], [-13.866, 0.002, 13.459], [-15.627, 2.51, 12.418], [-1.776, 2.517, 12.451], [-5.202, 2.516, 12.48], [-8.626, 2.517, 12.453], [-12.107, 2.511, 12.42], [-15.602, 0.0, 10.693], [-1.734, 0.0, 10.693], [-5.201, 0.0, 10.693], [-8.668, 0.0, 10.693], [-12.135, 0.0, 10.693], [-13.869, 2.502, 9.688], [-17.336, 2.502, 9.688], [-3.467, 2.502, 9.688], [-6.934, 2.502, 9.688], [-10.401, 2.502, 9.688], [-13.869, 0.0, 7.932], [-17.336, 0.0, 7.932], [-3.467, 0.0, 7.932], [-6.934, 0.0, 7.932], [-10.401, 0.0, 7.932], [-12.135, 2.502, 6.952], [-15.602, 2.502, 6.952], [-1.734, 2.502, 6.952], [-5.201, 2.502, 6.952], [-8.668, 2.502, 6.952]]}}, {"contact_thickness": "8 planes", "contact_strains": [0.0445, -0.0321], "area_A2": 86.75, "weight": 0.5, "values": {"electron_barrier_eV": -0.085, "hole_barrier_eV": 2.462, "work_function_of_slab_underside_eV": 3.68, "vacuum_level_change_on_adding_sheet_eV": -0.323, "rigid_work_of_separation_J_per_m2": 0.486, "spacing_between_outer_planes_A": 2.56}, "largest_force_eV_per_A": 0.038, "structure_from_learned_potential": {"cell_A": [[0.0, 5.004, 0.0], [-17.336, 0.0, 0.0], [0.0, 0.0, 32.793]], "symbols": ["Mo", "N", "Si", "N", "N", "Si", "N", "Mo", "N", "Si", "N", "N", "Si", "N", "Mo", "N", "Si", "N", "N", "Si", "N", "Mo", "N", "Si", "N", "N", "Si", "N", "Mo", "N", "Si", "N", "N", "Si", "N", "Mo", "N", "Si", "N", "N", "Si", "N", "Mo", "N", "Si", "N", "N", "Si", "N", "Mo", "N", "Si", "N", "N", "Si", "N", "Mo", "N", "Si", "N", "N", "Si", "N", "Mo", "N", "Si", "N", "N", "Si", "N", "Mo", "N", "Si", "N", "N", "Si", "N", "Mo", "N", "Si", "N", "N", "Si", "N", "Sc", "Sc", "Sc", "Sc", "Sc", "Sc", "Sc", "Sc", "Sc", "Sc", "Sc", "Sc", "Sc", "Sc", "Sc", "Sc", "Sc", "Sc", "Sc", "Sc", "Sc", "Sc", "Sc", "Sc", "Sc", "Sc", "Sc", "Sc", "Sc", "Sc", "Sc", "Sc", "Sc", "Sc", "Sc", "Sc", "Sc", "Sc", "Sc", "Sc"], "positions_A": [[-15.026, 4.354, 22.253], [-15.02, 6.023, 23.505], [-15.022, 6.021, 25.244], [-13.577, 5.184, 25.736], [-15.04, 6.008, 20.962], [-15.054, 6.029, 19.279], [-13.605, 5.175, 18.654], [-16.47, 6.858, 22.263], [-16.464, 8.526, 23.524], [-16.465, 8.526, 25.261], [-15.019, 7.688, 25.75], [-16.479, 8.539, 20.997], [-16.482, 8.52, 19.314], [-15.046, 7.696, 18.729], [-12.136, 4.351, 22.238], [-12.137, 6.018, 23.488], [-12.137, 6.018, 25.228], [-10.696, 5.184, 25.736], [-12.136, 6.003, 20.938], [-12.133, 6.019, 19.25], [-10.661, 5.175, 18.654], [-13.58, 6.849, 22.231], [-13.578, 8.519, 23.496], [-13.579, 8.519, 25.235], [-12.136, 7.684, 25.736], [-13.584, 8.532, 20.97], [-13.584, 8.502, 19.287], [-12.132, 7.689, 18.704], [-9.245, 4.354, 22.254], [-9.253, 6.023, 23.505], [-9.252, 6.021, 25.244], [-7.81, 5.191, 25.762], [-9.232, 6.008, 20.963], [-9.212, 6.029, 19.279], [-7.745, 5.189, 18.69], [-10.69, 6.849, 22.231], [-10.695, 8.519, 23.497], [-10.695, 8.52, 25.235], [-9.254, 7.688, 25.75], [-10.688, 8.532, 20.97], [-10.681, 8.503, 19.288], [-9.22, 7.696, 18.73], [-6.355, 4.362, 22.285], [-6.364, 6.032, 23.539], [-6.363, 6.028, 25.276], [-4.917, 5.199, 25.788], [-6.342, 6.024, 21.009], [-6.321, 6.05, 19.333], [-4.88, 5.205, 18.723], [-7.801, 6.858, 22.263], [-7.809, 8.526, 23.524], [-7.808, 8.526, 25.262], [-6.364, 7.698, 25.779], [-7.792, 8.539, 20.998], [-7.783, 8.52, 19.316], [-6.332, 7.707, 18.756], [-3.467, 4.365, 22.301], [-3.469, 6.036, 23.556], [-3.469, 6.032, 25.292], [-2.019, 5.199, 25.787], [-3.468, 6.034, 21.035], [-3.465, 6.061, 19.365], [-2.051, 5.205, 18.723], [-4.912, 6.868, 22.296], [-4.917, 8.534, 23.552], [-4.916, 8.533, 25.288], [-3.468, 7.702, 25.793], [-4.907, 8.544, 21.022], [-4.902, 8.539, 19.337], [-3.466, 7.713, 18.764], [-0.58, 4.362, 22.284], [-0.574, 6.032, 23.538], [-0.575, 6.028, 25.275], [0.874, 5.191, 25.761], [-0.594, 6.024, 21.008], [-0.61, 6.05, 19.332], [0.815, 5.189, 18.689], [-2.023, 6.868, 22.296], [-2.021, 8.534, 23.551], [-2.022, 8.533, 25.288], [-0.572, 7.697, 25.778], [-2.029, 8.544, 21.022], [-2.028, 8.539, 19.336], [-0.599, 7.707, 18.755], [0.034, -0.009, 16.386], [-3.466, -0.033, 16.451], [-6.966, -0.01, 16.384], [-10.416, 0.015, 16.318], [-13.852, 0.016, 16.321], [-15.569, 2.51, 15.402], [-1.714, 2.492, 15.412], [-5.214, 2.492, 15.409], [-8.696, 2.508, 15.4], [-12.133, 2.52, 15.411], [-15.602, 0.0, 13.666], [-1.734, 0.0, 13.666], [-5.201, 0.0, 13.666], [-8.668, 0.0, 13.666], [-12.135, 0.0, 13.666], [-13.869, 2.502, 12.687], [-17.336, 2.502, 12.687], [-3.467, 2.502, 12.687], [-6.934, 2.502, 12.687], [-10.401, 2.502, 12.687], [-13.869, 0.0, 10.719], [-17.336, 0.0, 10.719], [-3.467, 0.0, 10.719], [-6.934, 0.0, 10.719], [-10.401, 0.0, 10.719], [-12.135, 2.502, 9.755], [-15.602, 2.502, 9.755], [-1.734, 2.502, 9.755], [-5.201, 2.502, 9.755], [-8.668, 2.502, 9.755], [-12.135, 0.0, 8.004], [-15.602, 0.0, 8.004], [-1.734, 0.0, 8.004], [-5.201, 0.0, 8.004], [-8.668, 0.0, 8.004], [-10.401, 2.502, 7.0], [-13.869, 2.502, 7.0], [-17.336, 2.502, 7.0], [-3.467, 2.502, 7.0], [-6.934, 2.502, 7.0]]}, "structure_after_dft": {"cell_A": [[0.0, 5.004, 0.0], [-17.336, 0.0, 0.0], [0.0, 0.0, 32.793]], "symbols": ["Mo", "N", "Si", "N", "N", "Si", "N", "Mo", "N", "Si", "N", "N", "Si", "N", "Mo", "N", "Si", "N", "N", "Si", "N", "Mo", "N", "Si", "N", "N", "Si", "N", "Mo", "N", "Si", "N", "N", "Si", "N", "Mo", "N", "Si", "N", "N", "Si", "N", "Mo", "N", "Si", "N", "N", "Si", "N", "Mo", "N", "Si", "N", "N", "Si", "N", "Mo", "N", "Si", "N", "N", "Si", "N", "Mo", "N", "Si", "N", "N", "Si", "N", "Mo", "N", "Si", "N", "N", "Si", "N", "Mo", "N", "Si", "N", "N", "Si", "N", "Sc", "Sc", "Sc", "Sc", "Sc", "Sc", "Sc", "Sc", "Sc", "Sc", "Sc", "Sc", "Sc", "Sc", "Sc", "Sc", "Sc", "Sc", "Sc", "Sc", "Sc", "Sc", "Sc", "Sc", "Sc", "Sc", "Sc", "Sc", "Sc", "Sc", "Sc", "Sc", "Sc", "Sc", "Sc", "Sc", "Sc", "Sc", "Sc", "Sc"], "positions_A": [[-15.045, 4.274, 22.315], [-15.033, 5.945, 23.546], [-15.036, 5.942, 25.283], [-13.592, 5.103, 25.765], [-15.062, 5.928, 21.049], [-15.078, 5.947, 19.332], [-13.629, 5.103, 18.745], [-16.488, 6.78, 22.328], [-16.476, 8.444, 23.575], [-16.48, 8.447, 25.309], [-15.032, 7.608, 25.785], [-16.503, 8.458, 21.091], [-16.511, 8.436, 19.378], [-15.07, 7.615, 18.85], [-12.154, 4.272, 22.292], [-12.155, 5.942, 23.523], [-12.155, 5.939, 25.261], [-10.717, 5.103, 25.766], [-12.154, 5.925, 21.016], [-12.153, 5.946, 19.289], [-10.676, 5.103, 18.748], [-13.599, 6.773, 22.283], [-13.593, 8.438, 23.535], [-13.595, 8.44, 25.271], [-12.155, 7.603, 25.765], [-13.607, 8.456, 21.054], [-13.61, 8.433, 19.341], [-12.153, 7.623, 18.83], [-9.264, 4.274, 22.318], [-9.276, 5.945, 23.549], [-9.272, 5.943, 25.286], [-7.834, 5.112, 25.804], [-9.246, 5.928, 21.053], [-9.229, 5.947, 19.337], [-7.76, 5.105, 18.798], [-10.71, 6.774, 22.285], [-10.716, 8.438, 23.537], [-10.714, 8.44, 25.272], [-9.277, 7.608, 25.788], [-10.701, 8.456, 21.055], [-10.697, 8.433, 19.343], [-9.238, 7.615, 18.852], [-6.375, 4.278, 22.365], [-6.387, 5.951, 23.597], [-6.383, 5.95, 25.331], [-4.938, 5.12, 25.841], [-6.36, 5.937, 21.117], [-6.342, 5.954, 19.413], [-4.904, 5.106, 18.856], [-7.82, 6.78, 22.332], [-7.832, 8.444, 23.578], [-7.829, 8.447, 25.312], [-6.387, 7.618, 25.829], [-7.806, 8.458, 21.095], [-7.798, 8.437, 19.382], [-6.349, 7.61, 18.897], [-3.486, 4.28, 22.387], [-3.486, 5.954, 23.62], [-3.486, 5.954, 25.353], [-2.034, 5.12, 25.839], [-3.487, 5.942, 21.146], [-3.488, 5.957, 19.445], [-2.073, 5.106, 18.854], [-4.931, 6.785, 22.377], [-4.937, 8.451, 23.618], [-4.935, 8.454, 25.35], [-3.486, 7.623, 25.849], [-4.924, 8.458, 21.137], [-4.921, 8.442, 19.425], [-3.488, 7.609, 18.919], [-0.598, 4.278, 22.362], [-0.586, 5.951, 23.594], [-0.589, 5.95, 25.328], [0.861, 5.111, 25.801], [-0.614, 5.937, 21.113], [-0.632, 5.953, 19.408], [0.787, 5.105, 18.793], [-2.042, 6.785, 22.375], [-2.035, 8.45, 23.616], [-2.037, 8.454, 25.349], [-0.585, 7.618, 25.827], [-2.05, 8.458, 21.135], [-2.054, 8.442, 19.423], [-0.626, 7.61, 18.894], [0.057, 0.015, 16.282], [-3.464, 0.005, 16.281], [-6.989, 0.014, 16.283], [-10.442, 0.025, 16.268], [-13.832, 0.025, 16.268], [-15.57, 2.515, 15.262], [-1.711, 2.51, 15.236], [-5.22, 2.51, 15.235], [-8.701, 2.515, 15.26], [-12.136, 2.514, 15.28], [-15.602, 0.0, 13.535], [-1.734, 0.0, 13.535], [-5.201, 0.0, 13.535], [-8.668, 0.0, 13.535], [-12.135, 0.0, 13.535], [-13.869, 2.502, 12.569], [-17.336, 2.502, 12.569], [-3.467, 2.502, 12.569], [-6.934, 2.502, 12.569], [-10.401, 2.502, 12.569], [-13.869, 0.0, 10.594], [-17.336, 0.0, 10.594], [-3.467, 0.0, 10.594], [-6.934, 0.0, 10.594], [-10.401, 0.0, 10.594], [-12.135, 2.502, 9.636], [-15.602, 2.502, 9.636], [-1.734, 2.502, 9.636], [-5.201, 2.502, 9.636], [-8.668, 2.502, 9.636], [-12.135, 0.0, 7.89], [-15.602, 0.0, 7.89], [-1.734, 0.0, 7.89], [-5.201, 0.0, 7.89], [-8.668, 0.0, 7.89], [-10.401, 2.502, 6.908], [-13.869, 2.502, 6.908], [-17.336, 2.502, 6.908], [-3.467, 2.502, 6.908], [-6.934, 2.502, 6.908]]}}], "notes_on_the_results": {"notes": ["in the slab's own method the sheet's conduction edge lies at −0.15 eV from the Fermi level, so with 0.1 eV of smearing electrons enter that band and hold the Fermi level there; the electron barrier uses HSE06's edge with its spin–orbit shift, which lies at +0.07 eV from that one", "some of the sheet's atoms lie about a bond's length from the contact's, so mixed states may lie in its gap"]}, "run_times": ["starting structure from the learned potential PET-MAD, 2 runs (114 to 124 atoms): 104 to 127 s each on 16 vCPUs (AMD EPYC).", "r²SCAN+rVV10 relaxation in our DFT code, 2 runs (114 to 124 atoms): 694 to 1,332 s each on 60 vCPUs (Intel Xeon).", "r²SCAN+rVV10 single point in our DFT code, 2 runs (114 to 124 atoms): 107 to 132 s each on 60 vCPUs (AMD EPYC).", "r²SCAN+rVV10 single points on the whole and its two parts in our DFT code, 2 runs (114 to 124 atoms): 211 to 334 s each on 60 vCPUs (Intel Xeon)."]}